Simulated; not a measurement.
{"subject": "A step of wet etching: the B–O bond of B(OH)₂–OSi(OH)₃, attacked in water by water, helped by H₂SO₄, with 3 further water molecules", "context": "The cluster is a free molecule that stands for one site of borosilicate glass, with no lattice to hold it. The etchant is met in hot sulfuric acid. Clusters and etchants are crossed systematically, so this needn't be a workable etch, and one step's rate isn't a film's etch rate.", "cluster_smiles": "O[Si](O)(O)[O:2][B:1](O)O", "etchant_smiles": "[OH2:3].OS(O)(=O)=O", "numbered_atoms": "1 is the centre, 2 leaves it, and 3 or an atom like it attacks. Protons on N, O, S and halogens are free to move, so the names are of the starting forms.", "total_charge": 0, "method": {"search": "A learned potential (OrbMol-v2), with a correction for the solvent that we fitted to DFT, searched at random for the complexes, intermediates and saddles, with protons passing directly or by way of the other molecules. It kept only paths on which the named etchant breaks the named bond, though a water may bind the centre too, and which leave the cluster's other bonds whole. So an attack by another of the molecules, on another bond or on a capping group may be faster. Most of that search ran on a quicker network that we taught to copy the potential, which then refined the lowest. All structures are closed shells, so no path by way of radicals, or of the solid's own electrons and holes, was searched.", "structures_and_vibrations": "B3LYP-D4 in PySCF, in a C-PCM continuum of water with SMD's radii (but at least 2 Å for metals), then converged the lowest candidates, followed each saddle downhill to both its ends by relaxations in short steps, and gave the vibrations, by differences of its forces. Its basis is def2-SVP on H to F, and def2-TZVP on heavier atoms without the main groups' f functions, with diffuse functions on N, chalcogens and halogens. Every structure, vibration and energy here is from DFT or beyond. ", "energies": "Final energies are single points by PySCF, in the def2-TZVPD basis with density fitting, in SMD's continuum of water at 25 °C, with SMD18's radii for Br and I and at least 2 Å for each metal. Elements past Kr have def2's scalar-relativistic core potentials, and there is no other relativity, no spin–orbit coupling and no counterpoise correction. The second continuum is C-PCM, with 1.2 times the van der Waals radii (1.32 Å for H, and at least 2.4 Å for metals) and no surface tensions. The values in a vacuum are on the same structures. There most ions with two or more negative charges don't bind their last electrons, which only the basis holds in. CCSD(T) is a composite estimate of its basis limit in a vacuum, with ωB97M-V's solvation energy added: Hartree–Fock in quadruple zeta, MP2's correlation extrapolated from triple and quadruple zeta (both by PySCF), and Psi4's DLPNO-CCSD(T) less its local MP2 in triple zeta, with its normal cut-offs, but for a tight one on pairs and looser ones on triples. The bases are jun-cc-pV(n+d)Z for H, B to F and Al to Cl, cc-pwCVnZ for the d block, and aug-cc-pwCVnZ less its highest diffuse shell for the heavier p block, with core potentials from Cu on. The d block's outer cores and the heavier p block's d shells are correlated, and other cores are frozen. On 14 small reactions of ours, the local approximation was 0.014 eV (0.6% of their mean size) from canonical CCSD(T) on average, and at most 0.04 eV (3%), and bound every complex a little too weakly.", "charges_and_bond_orders": "Charges, Wiberg's bond orders (both in intrinsic atomic orbitals) and frontier levels are ωB97M-V's in SMD. Atoms are numbered by their lines in that point's own structure, and angles are in degrees.", "free_energies": "A free energy adds to each method's energy the zero-point and thermal terms of a rigid rotor and harmonic oscillator, with Grimme's free-rotor entropy for soft modes, at 1 mol/L. Each state is the lowest arrangement that was found for it, with no symmetry number or entropy of conformers, so values are for one bond. Changes of conformer and of hydrogen bonds, the moves of protons away from an intermediate's centre or within the reactants' and products' complexes, and a metal's uptake of water are all taken to be fast.", "barriers_and_rates": "The barrier is the largest rise in free energy along the path, from the separate reactants, their complex, or any intermediate that is reached before that rise's top. B3LYP-D4, with estimated thermal terms, judges which minima off the path are so reached. But where such a minimum seemed deep enough to raise the barrier, and its way in lay within about 30 kJ/mol of that top, ωB97M-V at 25 °C settles it for all methods. Every method's barrier is along the path that is lowest by ωB97M-V, which needn't be its own lowest. Rates are Eyring's, with no tunnelling or recrossing. The continuum is that of pure water at 25 °C at every temperature, which is a rough stand-in for a hot or concentrated bath, and its own entropy is counted in the energy. Bringing molecules together costs a gas's entropy here, so a barrier from the separate reactants probably grows too fast with temperature, by roughly 15 kJ/mol in 100 K, and these rates give no reliable activation energy."}, "known_errors": "These calculations missed their check against measurements, in every method. On 31 measured rates of molecules in water, ωB97M-V's barriers are 13 kJ/mol (17%) off on average, which is over a hundredfold in rate. It orders 49 of 53 clearly different pairs of molecules' rates rightly, but its differences are about as far off as the measured ones are large. Against 19 etch rates of Si, Ge and their compounds, each taken as one site's barrier, it's 27 kJ/mol (30%) off, and orders only 16 of 21 clear pairs rightly, so it doesn't predict selectivities. Its 22 activation energies are 30 kJ/mol (51%) too low on average. No molecule tested an oxidation, fluoride's attack on Si, or any bond of Si or Ge but Si–O, and nothing tested HfO₂, ZrO₂, a low-k film or any III–V compound but AlN. For four reactions of fluoroborates, ωB97M-V's barriers are 16 kJ/mol (17%) off on average. Water's own path also runs in such a bath, so a barrier above water's doesn't mean that this etchant slows the step. In our own tests, three new searches in place of the one, with an earlier and less thorough way of following them up, moved 102 barriers by 4 kJ/mol (6%) on average, 13 of them by over 10, and by at most 26. Converging and vibrating the structures again in a triple-zeta basis on every atom moved 21 smaller cases' barriers by 1.2 kJ/mol (1.4%) on average, and by at most 4. The forces leave out the grid's response. Adding it, on a finer grid, moved 34 structures' free energies by 0.3 kJ/mol on average (0.4% of a typical barrier), and by at most 3.", "separate_reactants": {"about": "The zero of every level is the cluster alone at 1 mol/L, and the etchant together with its waters at 1 mol/L, each in the continuum. That leaves out the coming together of HSO₄⁻ and H₃O⁺ from a dilute bath, whose free energy is +13 kJ/mol by ωB97M-V at 1 mol/L, from three waters round each.", "cluster": {"centre": "B2", "centre's_charge": 0.99, "centre's_neighbours": [{"atoms": "B2–O4", "group": "O(Si), which leaves", "length_ang": 1.375, "bond_order": 0.94, "charge": -0.89, "hydrogen_bonds_accepted": 0}, {"atoms": "B2–O1", "group": "OH", "length_ang": 1.367, "bond_order": 1.01, "charge": -0.75, "hydrogen_bonds_accepted": 0, "angle_from_the_leaving_atom": 121}, {"atoms": "B2–O3", "group": "OH", "length_ang": 1.369, "bond_order": 1.0, "charge": -0.75, "hydrogen_bonds_accepted": 0, "angle_from_the_leaving_atom": 119}], "highest_filled_eV": -11.565, "lowest_empty_eV": 0.49}, "etchant_with_its_waters": {"molecules": "HSO₄⁻ + H₃O⁺ + 3 H₂O", "highest_filled_eV": -10.392}}, "mechanism": "associative: the centre takes a new group, and the bond breaks afterwards", "lowest_path_found": [{"point": "the reactants' complex", "molecules": "BSiH₅O₆ + HSO₄⁻ + H₃O⁺ + 3 H₂O", "free_energy_at_25_C_kJ_per_mol": {"ωB97M-V": 21.7, "PBE0-D3(BJ)": 18.0, "r²SCAN-D4": 15.2, "LC-ωPBE-D3(BJ)": 23.0, "ωB97M-V in C-PCM": 19.5}, "energy_without_thermal_terms_by_ωB97M-V_kJ_per_mol": -44.7, "centre": "B6", "centre's_charge": 0.96, "centre's_neighbours": [{"atoms": "B6–O5", "group": "O(Si), which leaves", "length_ang": 1.366, "bond_order": 0.95, "charge": -0.86, "hydrogen_bonds_accepted": 0}, {"atoms": "B6–O7", "group": "OH", "length_ang": 1.361, "bond_order": 1.04, "charge": -0.75, "hydrogen_bonds_accepted": 0, "angle_from_the_leaving_atom": 121}, {"atoms": "B6–O8", "group": "OH", "length_ang": 1.381, "bond_order": 0.96, "charge": -0.72, "hydrogen_bonds_accepted": 1, "angle_from_the_leaving_atom": 119}]}, {"point": "saddle 1", "what": "Between the two ends of its descents, B6–O9 forms.", "unstable_mode_per_cm": "206i", "that_mode_mostly_changes": ["B6–O9"], "free_energy_at_25_C_kJ_per_mol": {"ωB97M-V": 46.3, "PBE0-D3(BJ)": 47.1, "r²SCAN-D4": 43.3, "LC-ωPBE-D3(BJ)": 51.4, "ωB97M-V in C-PCM": 50.6}, "energy_without_thermal_terms_by_ωB97M-V_kJ_per_mol": -24.3, "centre": "B6", "centre's_charge": 0.92, "centre's_neighbours": [{"atoms": "B6–O5", "group": "O(Si), which leaves", "length_ang": 1.422, "bond_order": 0.83, "charge": -0.87, "hydrogen_bonds_accepted": 1}, {"atoms": "B6–O7", "group": "OH", "length_ang": 1.386, "bond_order": 0.97, "charge": -0.76, "hydrogen_bonds_accepted": 0, "angle_from_the_leaving_atom": 119}, {"atoms": "B6–O8", "group": "OH", "length_ang": 1.386, "bond_order": 0.96, "charge": -0.75, "hydrogen_bonds_accepted": 0, "angle_from_the_leaving_atom": 115}, {"atoms": "B6–O9", "group": "OH₂", "length_ang": 2.04, "bond_order": 0.26, "charge": -0.7, "hydrogen_bonds_accepted": 0, "angle_from_the_leaving_atom": 99}]}, {"point": "intermediate 1", "what": "an adduct", "molecules": "BSiH₇O₇ + HSO₄⁻ + H₃O⁺ + 2 H₂O", "free_energy_at_25_C_kJ_per_mol": {"ωB97M-V": 30.0, "PBE0-D3(BJ)": 27.1, "r²SCAN-D4": 23.0, "LC-ωPBE-D3(BJ)": 26.8, "ωB97M-V in C-PCM": 28.8}, "energy_without_thermal_terms_by_ωB97M-V_kJ_per_mol": -37.5, "centre": "B6", "centre's_charge": 0.91, "centre's_neighbours": [{"atoms": "B6–O5", "group": "O(Si), which leaves", "length_ang": 1.462, "bond_order": 0.76, "charge": -0.88, "hydrogen_bonds_accepted": 1}, {"atoms": "B6–O7", "group": "OH", "length_ang": 1.427, "bond_order": 0.89, "charge": -0.78, "hydrogen_bonds_accepted": 0, "angle_from_the_leaving_atom": 110}, {"atoms": "B6–O8", "group": "OH", "length_ang": 1.454, "bond_order": 0.79, "charge": -0.73, "hydrogen_bonds_accepted": 1, "angle_from_the_leaving_atom": 109}, {"atoms": "B6–O15", "group": "OH₂", "length_ang": 1.57, "bond_order": 0.58, "charge": -0.6, "hydrogen_bonds_accepted": 0, "angle_from_the_leaving_atom": 107}], "imaginary_modes_counted_as_real_per_cm": ["26i"]}, {"point": "saddle 2", "what": "Between the two ends of its descents, H26 moves from O12 to O5 and H30 moves from O7 to O16.", "unstable_mode_per_cm": "462i", "that_mode_mostly_changes": ["O12–H26", "O5–H26"], "free_energy_at_25_C_kJ_per_mol": {"ωB97M-V": 48.8, "PBE0-D3(BJ)": 39.8, "r²SCAN-D4": 34.6, "LC-ωPBE-D3(BJ)": 40.7, "ωB97M-V in C-PCM": 54.2}, "energy_without_thermal_terms_by_ωB97M-V_kJ_per_mol": -11.5, "note": "By ωB97M-V, with the thermal terms, it lies under a neighbouring minimum, and so is no barrier from that side.", "centre": "B6", "centre's_charge": 0.9, "centre's_neighbours": [{"atoms": "B6–O5", "group": "OH(Si), which leaves", "length_ang": 1.556, "bond_order": 0.6, "charge": -0.81, "hydrogen_bonds_accepted": 0}, {"atoms": "B6–O7", "group": "OH", "length_ang": 1.47, "bond_order": 0.76, "charge": -0.72, "hydrogen_bonds_accepted": 1, "angle_from_the_leaving_atom": 109}, {"atoms": "B6–O8", "group": "OH", "length_ang": 1.433, "bond_order": 0.88, "charge": -0.79, "hydrogen_bonds_accepted": 0, "angle_from_the_leaving_atom": 105}, {"atoms": "B6–O15", "group": "OH", "length_ang": 1.459, "bond_order": 0.79, "charge": -0.71, "hydrogen_bonds_accepted": 1, "angle_from_the_leaving_atom": 107}], "other_changing_bonds": [{"atoms": "O5–H26", "length_ang": 1.154, "bond_order": 0.45}, {"atoms": "O7–H30", "length_ang": 1.436, "bond_order": 0.23}, {"atoms": "O12–H26", "length_ang": 1.261, "bond_order": 0.37}, {"atoms": "O16–H30", "length_ang": 1.06, "bond_order": 0.59}]}, {"point": "intermediate 2", "what": "an adduct", "molecules": "BSiH₇O₇ + SO₄²⁻ + 2 H₃O⁺ + H₂O", "free_energy_at_25_C_kJ_per_mol": {"ωB97M-V": 55.1, "PBE0-D3(BJ)": 47.1, "r²SCAN-D4": 43.6, "LC-ωPBE-D3(BJ)": 48.4, "ωB97M-V in C-PCM": 62.5}, "energy_without_thermal_terms_by_ωB97M-V_kJ_per_mol": -12.7, "centre": "B6", "centre's_charge": 0.91, "centre's_neighbours": [{"atoms": "B6–O5", "group": "OH(Si), which leaves", "length_ang": 1.599, "bond_order": 0.55, "charge": -0.78, "hydrogen_bonds_accepted": 0}, {"atoms": "B6–O7", "group": "OH", "length_ang": 1.462, "bond_order": 0.77, "charge": -0.71, "hydrogen_bonds_accepted": 2, "angle_from_the_leaving_atom": 103}, {"atoms": "B6–O8", "group": "OH", "length_ang": 1.422, "bond_order": 0.9, "charge": -0.78, "hydrogen_bonds_accepted": 0, "angle_from_the_leaving_atom": 109}, {"atoms": "B6–O15", "group": "OH", "length_ang": 1.449, "bond_order": 0.81, "charge": -0.72, "hydrogen_bonds_accepted": 1, "angle_from_the_leaving_atom": 106}]}, {"point": "saddle 3", "what": "Between the two ends of its descents, B6–O5 breaks.", "unstable_mode_per_cm": "101i", "that_mode_mostly_changes": ["O5–B6"], "free_energy_at_25_C_kJ_per_mol": {"ωB97M-V": 57.8, "PBE0-D3(BJ)": 51.7, "r²SCAN-D4": 48.2, "LC-ωPBE-D3(BJ)": 54.1, "ωB97M-V in C-PCM": 64.8}, "energy_without_thermal_terms_by_ωB97M-V_kJ_per_mol": -9.3, "centre": "B6", "centre's_charge": 0.92, "centre's_neighbours": [{"atoms": "B6–O5", "group": "OH(Si), which leaves", "length_ang": 1.797, "bond_order": 0.38, "charge": -0.81, "hydrogen_bonds_accepted": 0}, {"atoms": "B6–O7", "group": "OH", "length_ang": 1.431, "bond_order": 0.83, "charge": -0.72, "hydrogen_bonds_accepted": 1, "angle_from_the_leaving_atom": 103}, {"atoms": "B6–O8", "group": "OH", "length_ang": 1.403, "bond_order": 0.94, "charge": -0.77, "hydrogen_bonds_accepted": 0, "angle_from_the_leaving_atom": 104}, {"atoms": "B6–O15", "group": "OH", "length_ang": 1.418, "bond_order": 0.86, "charge": -0.71, "hydrogen_bonds_accepted": 1, "angle_from_the_leaving_atom": 103}]}, {"point": "the products' complex", "molecules": "SiH₄O₄ + HSO₄⁻ + BH₃O₃ + H₃O⁺ + 2 H₂O", "free_energy_at_25_C_kJ_per_mol": {"ωB97M-V": 17.3, "PBE0-D3(BJ)": 10.2, "r²SCAN-D4": 10.2, "LC-ωPBE-D3(BJ)": 17.5, "ωB97M-V in C-PCM": 15.7}, "energy_without_thermal_terms_by_ωB97M-V_kJ_per_mol": -49.3, "centre": "B6", "centre's_charge": 0.97, "centre's_neighbours": [{"atoms": "B6–O5", "group": "OH(Si), which leaves", "length_ang": 5.59, "bond_order": 0, "charge": -0.89, "hydrogen_bonds_accepted": 1}, {"atoms": "B6–O7", "group": "OH", "length_ang": 1.373, "bond_order": 1.0, "charge": -0.75, "hydrogen_bonds_accepted": 0}, {"atoms": "B6–O8", "group": "OH", "length_ang": 1.377, "bond_order": 0.97, "charge": -0.75, "hydrogen_bonds_accepted": 1}, {"atoms": "B6–O15", "group": "OH", "length_ang": 1.368, "bond_order": 1.02, "charge": -0.77, "hydrogen_bonds_accepted": 0}]}], "barrier": {"at_25_C_kJ_per_mol": {"ωB97M-V": 57.8, "PBE0-D3(BJ)": 51.7, "r²SCAN-D4": 48.2, "LC-ωPBE-D3(BJ)": 54.1, "ωB97M-V in C-PCM": 64.8}, "range_over_the_methods_kJ_per_mol": 16.6, "that_range_as_percent_of_ωB97M-V's_barrier": 29, "by_ωB97M-V_it_runs": "from the separate reactants to saddle 3", "its_parts_by_ωB97M-V_kJ_per_mol": {"energy_in_a_vacuum": -3.7, "the_continuum": -5.6, "zero_point_energy": 6.0, "thermal_enthalpy": -4.9, "minus_T_times_entropy": 66.0}, "the_same_rise_by_the_structures'_B3LYP-D4_kJ_per_mol": 41.9}, "rates": [{"celsius": 25, "barrier_by_ωB97M-V_kJ_per_mol": 57.8, "log10_of_the_rate_per_second_with_1_mol_per_L_of_etchant_with_its_parts_together": {"ωB97M-V": 2.7, "PBE0-D3(BJ)": 3.7, "r²SCAN-D4": 4.3, "LC-ωPBE-D3(BJ)": 3.3, "ωB97M-V in C-PCM": 1.4}}, {"celsius": 80, "barrier_by_ωB97M-V_kJ_per_mol": 69.7, "log10_of_the_rate_per_second_with_1_mol_per_L_of_etchant_with_its_parts_together": {"ωB97M-V": 2.6, "PBE0-D3(BJ)": 3.4, "r²SCAN-D4": 4.0, "LC-ωPBE-D3(BJ)": 3.1, "ωB97M-V in C-PCM": 1.5}}, {"celsius": 160, "barrier_by_ωB97M-V_kJ_per_mol": 87.2, "log10_of_the_rate_per_second_with_1_mol_per_L_of_etchant_with_its_parts_together": {"ωB97M-V": 2.4, "PBE0-D3(BJ)": 3.2, "r²SCAN-D4": 3.6, "LC-ωPBE-D3(BJ)": 2.9, "ωB97M-V in C-PCM": 1.6}}], "another_path": {"mechanism": "associative: the centre takes a new group, and the bond breaks afterwards", "points": ["the reactants' complex", "saddle 1", "intermediate 1", {"point": "saddle 4", "what": "Between the two ends of its descents, H31 moves from O17 to O5 and H32 moves from O10 to O17.", "unstable_mode_per_cm": "441i", "that_mode_mostly_changes": ["O17–H31", "O5–H31"], "free_energy_at_25_C_kJ_per_mol": {"ωB97M-V": 60.2, "PBE0-D3(BJ)": 49.8, "r²SCAN-D4": 45.2, "LC-ωPBE-D3(BJ)": 51.5, "ωB97M-V in C-PCM": 72.2}, "energy_without_thermal_terms_by_ωB97M-V_kJ_per_mol": -1.2, "centre": "B6", "centre's_charge": 0.91, "centre's_neighbours": [{"atoms": "B6–O5", "group": "OH(Si), which leaves", "length_ang": 1.543, "bond_order": 0.63, "charge": -0.79, "hydrogen_bonds_accepted": 0}, {"atoms": "B6–O7", "group": "OH₂", "length_ang": 1.504, "bond_order": 0.67, "charge": -0.6, "hydrogen_bonds_accepted": 0, "angle_from_the_leaving_atom": 106}, {"atoms": "B6–O8", "group": "OH", "length_ang": 1.414, "bond_order": 0.92, "charge": -0.78, "hydrogen_bonds_accepted": 0, "angle_from_the_leaving_atom": 113}, {"atoms": "B6–O16", "group": "OH", "length_ang": 1.459, "bond_order": 0.78, "charge": -0.71, "hydrogen_bonds_accepted": 2, "angle_from_the_leaving_atom": 105}], "other_changing_bonds": [{"atoms": "O5–H31", "length_ang": 1.152, "bond_order": 0.46}, {"atoms": "O10–H32", "length_ang": 1.601, "bond_order": 0.15}, {"atoms": "O17–H31", "length_ang": 1.277, "bond_order": 0.35}]}, {"point": "intermediate 3", "what": "an adduct", "molecules": "BSiH₈O₇⁺ + HSO₄⁻ + 3 H₂O", "free_energy_at_25_C_kJ_per_mol": {"ωB97M-V": 47.6, "PBE0-D3(BJ)": 44.3, "r²SCAN-D4": 39.2, "LC-ωPBE-D3(BJ)": 42.5, "ωB97M-V in C-PCM": 45.7}, "energy_without_thermal_terms_by_ωB97M-V_kJ_per_mol": -12.2, "centre": "B6", "centre's_charge": 0.92, "centre's_neighbours": [{"atoms": "B6–O5", "group": "OH(Si), which leaves", "length_ang": 1.531, "bond_order": 0.62, "charge": -0.77, "hydrogen_bonds_accepted": 0}, {"atoms": "B6–O7", "group": "OH", "length_ang": 1.44, "bond_order": 0.83, "charge": -0.73, "hydrogen_bonds_accepted": 1, "angle_from_the_leaving_atom": 104}, {"atoms": "B6–O8", "group": "OH", "length_ang": 1.415, "bond_order": 0.92, "charge": -0.78, "hydrogen_bonds_accepted": 0, "angle_from_the_leaving_atom": 113}, {"atoms": "B6–O16", "group": "OH₂", "length_ang": 1.528, "bond_order": 0.63, "charge": -0.6, "hydrogen_bonds_accepted": 0, "angle_from_the_leaving_atom": 104}]}, {"point": "saddle 5", "what": "Between the two ends of its descents, B6–O5 breaks and H31 moves from O15 to O16.", "unstable_mode_per_cm": "172i", "that_mode_mostly_changes": ["O5–B6"], "free_energy_at_25_C_kJ_per_mol": {"ωB97M-V": 56.3, "PBE0-D3(BJ)": 55.5, "r²SCAN-D4": 50.2, "LC-ωPBE-D3(BJ)": 58.0, "ωB97M-V in C-PCM": 50.2}, "energy_without_thermal_terms_by_ωB97M-V_kJ_per_mol": -8.1, "centre": "B6", "centre's_charge": 0.94, "centre's_neighbours": [{"atoms": "B6–O5", "group": "OH(Si), which leaves", "length_ang": 1.894, "bond_order": 0.32, "charge": -0.82, "hydrogen_bonds_accepted": 0}, {"atoms": "B6–O7", "group": "OH", "length_ang": 1.396, "bond_order": 0.93, "charge": -0.72, "hydrogen_bonds_accepted": 1, "angle_from_the_leaving_atom": 100}, {"atoms": "B6–O8", "group": "OH", "length_ang": 1.383, "bond_order": 0.98, "charge": -0.75, "hydrogen_bonds_accepted": 0, "angle_from_the_leaving_atom": 103}, {"atoms": "B6–O15", "group": "OH₂", "length_ang": 1.443, "bond_order": 0.77, "charge": -0.61, "hydrogen_bonds_accepted": 0, "angle_from_the_leaving_atom": 102}], "other_changing_bonds": [{"atoms": "O15–H31", "length_ang": 1.068, "bond_order": 0.57}, {"atoms": "O16–H31", "length_ang": 1.414, "bond_order": 0.25}]}, "the products' complex"], "barrier_at_25_C_kJ_per_mol": {"ωB97M-V": 60.2, "PBE0-D3(BJ)": 55.5, "r²SCAN-D4": 50.2, "LC-ωPBE-D3(BJ)": 58.0, "ωB97M-V in C-PCM": 72.2}}, "net_reaction": {"about": "That bond's reaction with the neutral reagent, between separate molecules in the continuum with no explicit water, each at 1 mol/L but for water, which is pure. Against eight measured equilibria, ωB97M-V's net reactions are 28 kJ/mol (109%) too favourable for the four in which HF replaces a borate's OH, and 6 (47%) off on average for the rest.", "smiles": "O + OB(O)O[Si](O)(O)O >> OB(O)O + O[Si](O)(O)O", "free_energy_at_25_C_kJ_per_mol": {"ωB97M-V": -10.5, "PBE0-D3(BJ)": -11.5, "r²SCAN-D4": -11.2, "LC-ωPBE-D3(BJ)": -10.7, "CCSD(T)": -9.6, "ωB97M-V in C-PCM": -9.5}, "energy_without_thermal_terms_by_ωB97M-V_kJ_per_mol": 4.2}, "other_saddles_or_held_points": {"about": "These are the structures' own B3LYP-D4 energies, with no thermal terms, above the reactants' complex. None is on the paths above.", "list": [{"between": ["the products' complex", "intermediate 1"], "is_a_saddle": true, "energy_kJ_per_mol": 52.4, "changing_bonds_ang": ["O–B 2.00"]}]}, "starts_in_the_search": 7177, "series": ["B–OSi(OH)₃, with OH or F on the centre, in which what changes is the number of F groups on the centre", "B(OH)₂ bound to a bridge, in which what changes is the group that leaves", "B(OH)₂–OSi(OH)₃ with each etchant"], "structures_ang": {"the separate cluster": ["O 2.422 1.452 0.560", "B 1.533 0.458 0.258", "O 1.956 -0.838 0.142", "O 0.203 0.745 0.060", "Si -1.135 -0.137 -0.262", "O -1.400 -1.011 1.094", "O -0.992 -1.056 -1.603", "O -2.360 0.864 -0.652", "H 2.009 2.328 0.617", "H 2.907 -0.954 0.293", "H -2.158 -1.614 1.121", "H -0.351 -1.783 -1.606", "H -2.633 1.546 -0.021"], "the reactants' complex": ["O -0.218 -1.279 3.330", "Si -0.067 -0.298 2.032", "O 0.505 1.085 2.656", "O -1.523 -0.056 1.312", "O 0.913 -0.971 0.929", "B 1.915 -0.954 0.000", "O 2.071 -1.969 -0.894", "O 2.819 0.091 0.006", "O 1.866 2.516 0.768", "O -2.422 0.480 -2.539", "S -1.294 -0.416 -2.372", "O -1.048 -1.341 -3.462", "O -0.069 0.292 -1.956", "O -1.727 -1.321 -1.112", "O -0.238 -3.479 -0.857", "O -0.138 2.637 -0.854", "O -2.160 2.525 0.676", "H -0.748 -2.085 3.244", "H 0.983 1.711 2.061", "H -1.680 -0.523 0.458", "H 1.321 -2.605 -0.872", "H -0.408 -3.929 -0.013", "H 0.672 2.667 -0.236", "H 2.482 3.253 0.902", "H -0.984 2.645 -0.252", "H 3.492 0.018 -0.688", "H -1.162 -2.156 -1.038", "H -0.366 -4.155 -1.543", "H -0.120 1.730 -1.310", "H 2.395 1.739 0.461", "H -2.063 1.588 0.974", "H -2.998 2.560 0.189"], "saddle 1": ["O -1.651 0.821 1.769", "Si -2.261 -0.109 0.593", "O -2.082 -1.679 1.046", "O -3.856 0.162 0.405", "O -1.433 0.079 -0.822", "B -1.378 1.218 -1.672", "O -1.111 1.031 -3.019", "O -2.182 2.279 -1.284", "O 0.448 1.940 -1.118", "O 1.664 -0.619 2.848", "S 2.169 0.700 2.125", "O 0.974 1.334 1.538", "O 2.762 1.475 3.193", "O 3.117 0.286 1.089", "O 2.493 0.022 -1.532", "O 0.583 -1.601 -1.250", "O 0.573 -2.401 1.227", "H -0.680 1.006 1.770", "H -2.535 -2.368 0.535", "H -4.135 0.995 -0.008", "H -0.640 0.208 -3.211", "H -2.220 2.991 -1.938", "H 1.152 1.406 -1.536", "H 0.615 1.809 -0.158", "H 1.264 -1.287 2.206", "H 3.252 -0.223 -2.084", "H 2.827 0.134 -0.607", "H 0.701 -2.016 -0.333", "H -0.216 -0.996 -1.152", "H 1.400 -0.977 -1.416", "H 0.790 -3.315 1.472", "H -0.405 -2.305 1.324"], "intermediate 1": ["O -1.419 0.039 -3.149", "Si -0.097 -0.122 -2.197", "O 1.260 0.485 -2.871", "O 0.288 -1.693 -1.944", "O -0.508 0.595 -0.790", "B 0.014 1.837 -0.222", "O 0.037 2.864 -1.213", "O 1.272 1.561 0.454", "O 2.611 -2.130 -0.533", "O -1.238 -2.813 -0.012", "S -1.777 -2.050 1.113", "O -2.387 -0.709 0.522", "O -2.889 -2.681 1.784", "O -0.703 -1.630 2.040", "O -0.975 2.279 0.914", "O 1.701 -0.739 1.402", "O -1.000 0.926 3.060", "H -1.422 -0.391 -4.018", "H 1.288 1.439 -3.045", "H -0.276 -2.187 -1.299", "H 0.508 3.656 -0.919", "H 1.677 2.328 0.884", "H 2.110 -1.298 0.634", "H 3.390 -1.735 -0.955", "H -1.890 2.422 0.619", "H -1.682 -0.160 0.054", "H -0.885 -0.020 2.816", "H -0.985 1.711 1.782", "H 0.803 -1.129 1.617", "H 1.535 0.221 1.040", "H -0.233 1.148 3.611", "H 1.874 -2.023 -1.180"], "saddle 2": ["O -0.645 0.151 -4.092", "Si -0.012 -0.512 -2.744", "O 1.579 -0.723 -3.009", "O -0.701 -1.938 -2.400", "O -0.250 0.475 -1.421", "B 0.798 1.422 -0.767", "O 1.834 0.603 -0.120", "O 1.280 2.231 -1.847", "O -0.613 1.148 2.500", "O -2.343 -0.674 1.992", "S -2.468 -1.125 0.585", "O -2.357 0.100 -0.309", "O -1.310 -2.016 0.248", "O -3.736 -1.791 0.340", "O 0.126 2.140 0.311", "O 1.101 -1.472 1.056", "O 1.207 -0.494 3.523", "H -1.586 0.386 -4.113", "H 2.104 0.029 -3.323", "H -0.920 -2.119 -1.453", "H 2.525 0.350 -0.750", "H 2.004 2.806 -1.562", "H 0.137 0.636 2.925", "H -1.331 0.448 2.293", "H 0.879 -0.994 4.290", "H -1.239 0.323 -0.847", "H 2.095 -0.183 3.768", "H -0.544 2.755 -0.019", "H 0.144 -1.681 0.787", "H 1.404 -0.598 0.540", "H 1.118 -1.232 2.028", "H -0.283 1.548 1.587"], "intermediate 2": ["O -0.887 -1.827 -2.507", "Si 0.020 -0.514 -2.770", "O -0.470 0.062 -4.208", "O 1.630 -0.748 -2.783", "O -0.279 0.549 -1.496", "B 0.801 1.486 -0.780", "O 1.799 0.525 -0.312", "O 1.355 2.366 -1.750", "O -0.628 1.051 2.507", "O -2.367 -0.717 1.953", "S -2.516 -1.111 0.524", "O -2.422 0.124 -0.324", "O -1.357 -2.001 0.152", "O -3.779 -1.799 0.294", "O 0.121 2.111 0.336", "O 1.038 -1.537 0.963", "O 1.199 -0.634 3.444", "H -1.068 -2.056 -1.559", "H 0.072 0.727 -4.659", "H 2.089 -0.479 -1.960", "H 2.590 0.954 0.047", "H 0.748 3.075 -2.004", "H 0.120 0.523 2.913", "H -1.357 0.357 2.276", "H 0.885 -1.169 4.192", "H -1.185 0.407 -0.962", "H 2.093 -0.338 3.683", "H -0.451 2.851 0.085", "H 0.065 -1.711 0.693", "H 1.361 -0.693 0.457", "H 1.076 -1.306 1.939", "H -0.297 1.470 1.616"], "saddle 3": ["O -0.556 -1.835 -2.397", "Si 0.121 -0.404 -2.744", "O -0.379 0.090 -4.214", "O 1.752 -0.365 -2.760", "O -0.238 0.662 -1.522", "B 0.919 1.667 -0.585", "O 1.849 0.696 -0.093", "O 1.363 2.624 -1.510", "O -0.786 1.076 2.594", "O -2.438 -0.708 1.928", "S -2.507 -1.111 0.491", "O -2.436 0.113 -0.357", "O -1.291 -1.956 0.187", "O -3.722 -1.871 0.224", "O 0.111 2.177 0.462", "O 1.028 -1.393 1.101", "O 1.043 -0.550 3.613", "H -0.821 -2.001 -1.454", "H -1.290 -0.093 -4.491", "H 2.243 -0.674 -3.535", "H 2.407 0.349 -0.809", "H 2.026 2.287 -2.129", "H -0.054 0.564 3.047", "H -1.487 0.362 2.302", "H 0.725 -1.117 4.336", "H -1.111 0.490 -1.015", "H 1.907 -0.211 3.901", "H -0.411 2.950 0.201", "H 0.072 -1.604 0.786", "H 1.343 -0.534 0.618", "H 1.021 -1.182 2.081", "H -0.400 1.503 1.744"], "the products' complex": ["O 0.995 1.453 1.460", "Si -0.385 1.415 2.341", "O -0.311 2.203 3.766", "O -1.545 2.094 1.427", "O -0.630 -0.165 2.717", "B -1.815 -1.833 -2.485", "O -2.563 -2.965 -2.696", "O -2.210 -1.049 -1.424", "O 2.927 -0.395 1.494", "O 1.098 2.519 -0.890", "S 0.179 1.743 -1.906", "O 0.861 0.469 -2.220", "O -1.094 1.475 -1.215", "O 0.067 2.617 -3.048", "O -0.746 -1.564 -3.294", "O -0.630 -2.026 0.695", "O 1.485 -1.433 -0.466", "H 1.726 0.793 1.586", "H -0.331 3.172 3.780", "H -1.504 1.923 0.459", "H -2.224 -3.513 -3.420", "H -1.790 -0.161 -1.373", "H 3.821 -0.074 1.288", "H 3.027 -0.979 2.264", "H 1.096 2.092 0.034", "H 1.275 -0.691 -1.106", "H -0.184 -0.816 -3.001", "H -1.336 -1.742 0.073", "H 0.572 -1.701 0.028", "H -0.687 -1.405 1.459", "H 2.099 -1.063 0.240", "H -1.244 -0.394 3.433"], "saddle 4": ["O 1.414 -0.575 2.824", "Si -0.092 -0.692 2.220", "O -0.522 -2.136 1.634", "O -1.185 -0.379 3.383", "O -0.208 0.428 0.971", "B 0.856 1.310 0.287", "O 0.475 1.383 -1.166", "O 0.849 2.640 0.768", "O 2.496 -1.709 -0.622", "O -1.981 -1.657 -1.551", "S -0.631 -1.978 -2.072", "O 0.060 -0.737 -2.522", "O 0.186 -2.547 -0.917", "O -0.697 -2.958 -3.151", "O -1.667 2.708 -1.670", "O 2.113 0.583 0.427", "O -2.377 0.481 -0.113", "H 2.072 -0.227 2.188", "H -0.299 -2.341 0.687", "H -1.032 0.366 3.984", "H -0.329 1.982 -1.372", "H 1.068 2.692 1.709", "H 2.965 -1.641 -1.473", "H 1.514 -2.092 -0.801", "H -3.115 0.335 0.502", "H 0.325 0.494 -1.654", "H -1.723 3.575 -1.238", "H -2.236 2.113 -1.140", "H 2.383 -0.755 -0.242", "H 2.878 1.169 0.322", "H -1.255 0.504 0.496", "H -2.306 -0.341 -0.698"], "intermediate 3": ["O -1.572 -0.812 2.512", "Si -0.091 -0.356 2.059", "O 0.624 0.266 3.377", "O 0.805 -1.536 1.404", "O -0.312 0.850 0.895", "B 0.697 1.850 0.324", "O 0.433 1.852 -1.092", "O 0.686 3.101 0.984", "O 2.974 -0.414 -0.962", "O -1.702 -1.365 -1.535", "S -0.407 -1.478 -2.224", "O -0.045 -0.042 -2.761", "O 0.664 -1.857 -1.282", "O -0.452 -2.310 -3.405", "O -2.685 -2.518 0.805", "O 2.050 1.222 0.658", "O -2.495 0.867 -0.212", "H -2.036 -1.478 1.926", "H 1.538 0.582 3.312", "H 0.719 -1.708 0.436", "H 0.877 2.579 -1.553", "H -0.103 3.619 0.769", "H 2.204 -0.986 -1.195", "H 3.247 0.011 -1.791", "H -2.599 1.645 -0.783", "H 0.134 0.657 -2.032", "H -2.377 -3.428 0.931", "H -2.309 -2.235 -0.058", "H 2.469 0.545 -0.054", "H 2.723 1.862 0.946", "H -1.302 0.915 0.420", "H -2.358 0.098 -0.819"], "saddle 5": ["O -0.246 3.109 -1.646", "Si 0.070 2.264 -0.288", "O -1.158 2.216 0.769", "O 1.330 2.876 0.555", "O 0.450 0.742 -0.820", "B 1.739 -0.523 -0.252", "O 1.316 -1.635 -0.982", "O 2.934 0.136 -0.476", "O -0.843 -3.173 -0.319", "O -1.728 -0.191 -1.950", "S -2.904 -0.465 -1.111", "O -3.057 -2.035 -1.046", "O -2.678 -0.008 0.275", "O -4.150 0.003 -1.673", "O 1.431 -0.645 1.153", "O -0.830 -1.419 1.824", "O 2.185 1.258 2.654", "H -0.666 3.981 -1.584", "H -1.806 1.481 0.659", "H 2.091 3.236 0.072", "H 1.585 -1.619 -1.912", "H 3.206 0.136 -1.405", "H -0.037 -2.692 -0.633", "H -0.730 -4.104 -0.564", "H 3.145 1.282 2.798", "H -0.307 0.281 -1.289", "H 1.991 1.999 2.038", "H 1.785 0.090 1.787", "H -1.496 -0.851 1.372", "H -2.183 -2.496 -0.787", "H 0.452 -0.961 1.441", "H -0.895 -2.271 1.342"]}, "run_times": ["search by a learned potential (OrbMol-v2) plus a model of solvation (32 atoms): 797 s on 32 vCPUs (Intel Xeon).", "convergence of saddles, with the descents to their ends, by B3LYP-D4 in C-PCM water, in PySCF, 6 runs (32 atoms): 976 to 2,207 s each on 16 vCPUs (AMD EPYC, Intel Xeon).", "relaxation of the lowest candidates by B3LYP-D4 in C-PCM water, in PySCF, 5 runs (32 atoms): 567 to 887 s each on 16 vCPUs (AMD EPYC, Intel Xeon).", "vibrations by B3LYP-D4 in C-PCM water, in PySCF, 10 runs (32 atoms): 1,122 to 1,562 s each on 32 vCPUs (AMD EPYC, Intel Xeon).", "def2-TZVPD single points in PySCF, in four functionals in SMD water, and in ωB97M-V also in C-PCM and a vacuum, 11 runs (32 atoms): 976 to 1,521 s each on 8 vCPUs (AMD EPYC).", "search by a learned potential (OrbMol-v2) plus a model of solvation, 2 runs (13 to 19 atoms): 172 to 861 s each on 16 vCPUs (AMD EPYC).", "relaxation of the lowest candidates by B3LYP-D4 in C-PCM water, in PySCF, 4 runs (3 to 13 atoms): 17 to 233 s each on 4 vCPUs (AMD EPYC).", "vibrations by B3LYP-D4 in C-PCM water, in PySCF, 2 runs (13 to 19 atoms): 165 to 285 s each on 16 vCPUs (AMD EPYC).", "relaxation of the lowest candidates by B3LYP-D4 in C-PCM water, in PySCF (19 atoms): 231 s on 8 vCPUs (AMD EPYC).", "search by a learned potential (OrbMol-v2) plus a model of solvation, 3 runs (3 to 9 atoms): 10 to 208 s each on 4 vCPUs (AMD EPYC).", "vibrations by B3LYP-D4 in C-PCM water, in PySCF, 3 runs (3 to 9 atoms): 7 to 62 s each on 4 vCPUs (AMD EPYC).", "def2-TZVPD single points in PySCF, in four functionals in SMD water, and in ωB97M-V also in C-PCM and a vacuum, 5 runs (3 to 19 atoms): 18 to 340 s each on 4 vCPUs (AMD EPYC, Intel Xeon)."]}